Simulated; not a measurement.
{"formula": "CrPd5As", "space_group": "P4/mmm", "property": "relaxed structure and formation energy", "method": {"name": "r²SCAN", "program": "dft", "known_error": "On magnetic metals in our tests, it missed measured formation enthalpies by 0.08 eV per atom and volumes by 2% on average. Its competing phases and elements may have used any of our builds. Put on one zero, their energies agreed within 0.13 meV per atom in nine of ten, but about one magnetic run in fifty ended in another state."}, "notes": ["A learned potential took the relaxation's first steps, and DFT finished it. No distortion of lower symmetry was looked for, except any that an order of spins or orbitals brings, so the crystal may be unstable against one.", "The hull is built from a list of measured and predicted phases of these elements, in the same method. Most of those were relaxed by a learned potential and then loosely by DFT, which in a few left the potential's cell as it was.", "In our tests the cohesive energies of 22 transition metals missed by 0.4 eV per atom on average, and a compound carries its elements' errors in proportion.", "The states at the Fermi level are averaged over about 0.1 eV.", "A label such as Pd1 counts that element's sites, in the structure's order.", "Our list of phases has no other structure of this formula, so none was compared.", "r²SCAN puts the magnetic metals Cr, Fe and Co too low in energy beside many of their compounds, so one that has been made can seem unstable, most of all where that element is among its competing phases. In our tests, the formation energies of CoSb, Co₂P, Zr₂Co, HfCo₂, FeGe, FeSi and Cr₃Si lay about 0.1 to 0.2 eV per atom above measured ones, but those of Pt's alloys with Cr or Fe (CrPt₃, FePt, FePt₃ and Fe₃Pt) lay about as far below.", "r²SCAN can give a metal moments that are too large, or that the real one lacks, and can choose the wrong order."], "structure": {"cell": {"a": 3.954, "c": 6.969}, "sites": [["Cr", "1a", 0, 0, 0], ["Pd", "1c", 0.5, 0.5, 0], ["Pd", "4i", 0, 0.5, 0.282], ["As", "1d", 0.5, 0.5, 0.5]], "relaxed_in": "r²SCAN", "before_relaxation": {"source": "a calculated one from the Open Quantum Materials Database", "space_group": "P4/mmm", "cell": {"a": 3.974, "c": 6.984}, "sites": [["Cr", "1a", 0, 0, 0], ["Pd", "1c", 0.5, 0.5, 0], ["Pd", "4i", 0, 0.5, 0.2814], ["As", "1d", 0.5, 0.5, 0.5]]}}, "values": {"formation_energy_eV_per_atom": -0.304, "energy_above_hull_meV_per_atom": 0, "cohesive_energy_eV_per_atom": 4.14, "band_gap_eV": 0.0, "states_at_fermi_level_per_eV_per_atom": 0.53, "unenhanced_sommerfeld_coefficient_mJ_per_K2_per_mol_of_atoms": 1.24, "density_g_per_cm3": 10.04, "volume_Å3_per_atom": 15.56, "magnetic_order": "antiferromagnetic", "kind_of_order_is_decided_in_this_method": true, "net_moment_μB_per_formula_unit": 0.0, "dimensions_of_bonding": 3, "is_polar": false, "nearest_neighbours_Å": {"Pd–As": 2.49, "Cr–Pd": 2.79, "Pd–Pd": 2.79}, "neighbours": {"Cr": "12 Pd (8 at 2.79 and 4 at 2.80 Å) [cuboctahedron]", "Pd1": "8 Pd at 2.79 Å and 4 Cr at 2.80 Å [cuboctahedron]", "Pd2": "2 As at 2.49 Å (105° apart), 2 Cr at 2.79 Å and 7 Pd (2 at 2.79, 4 at 2.80 and 1 at 3.04 Å)", "As": "8 Pd at 2.49 Å [AsPd₈ cube]"}, "shortest_distances_of_other_pairs_Å": {"Cr–Cr": 3.95}, "lowest_mixture_of_other_formulas": [{"formula": "Pd3As", "space_group": "I-4", "share_of_atoms": 0.571, "formation_energy_eV_per_atom": -0.368, "structure_is_from": "the Materials Project"}, {"formula": "CrPd2", "space_group": "Immm", "share_of_atoms": 0.429, "formation_energy_eV_per_atom": -0.161, "structure_is_by_analogy": true}], "energy_above_that_mixture_meV_per_atom": -24}, "notes_on_the_results": {"notes": ["The formation energy is relative to antiferromagnetic bcc Cr, fcc Pd (ferromagnetic in r²SCAN, unlike the real metal; the moments lower that metal by about 10 meV per Pd atom) and black As (not its usual form).", "The relaxed crystal is itself among the listed phases, one from OQMD."]}, "run_times": {"relaxation_and_ground_state": ["The learned potential PET-OMat, first guess at the structure, which DFT may not use (7 atoms): 7 s on 4 vCPUs (Intel Xeon).", "r²SCAN single point (7 atoms, 96 k-points, spin-polarised): 11 s on 4 vCPUs (AMD EPYC).", "r²SCAN relaxation, 2 runs (spin-polarised): 11 s (7 atoms, 384 k-points, 5 steps) and 19 s (14 atoms, 200 k-points, 4 steps) on 16 vCPUs (AMD EPYC).", "r²SCAN single point, 8 runs (spin-polarised): from 12 s (7 atoms, 392 k-points, light settings) to 24 s (14 atoms, 200 k-points, light settings) on 4 vCPUs (AMD EPYC), summing to 2.4 min.", "r²SCAN single point, 4 runs (spin-polarised): from 13 s (14 atoms, 216 k-points, light settings) to 21 s (28 atoms, 100 k-points, light settings) on 16 vCPUs (AMD EPYC), summing to 68 s.", "r²SCAN single point with band energies (14 atoms, 392 k-points, bands at 111 k-points, spin-polarised): 34 s on 16 vCPUs (AMD EPYC).", "Together these used 46 vCPU-minutes."]}}